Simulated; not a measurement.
{"formula": "SrY2Te4", "space_group": "Cmcm", "property": "spin–orbit splittings at the band edges", "method": {"name": "r²SCAN with spin–orbit coupling", "program": "dft", "known_error": "In our tests on 11 semiconductors with no atom heavier than tellurium, r²SCAN's split-off energies were typically 5% under the measured ones (in Carrier and Wei, arXiv:cond-mat/0403409), while its gaps are usually too narrow, and its spin splittings have had only one test against measurement (Sakano et al., arXiv:1205.3005)."}, "notes": ["The bands, and so the gap, were made self-consistent with spin–orbit coupling, with no atom moved.", "The crystal has an inversion, which with time reversal keeps every level twofold, so no band's spins are split.", "Coordinates of k are in the reciprocal axes of the conventional cell.", "The remaining notes are on the crystal's structure and ground state.", "Without spin–orbit coupling, a narrow gap in r²SCAN+rVV10 of a compound of Sb, Te, Hg or Tl can be too wide as well as too narrow.", "With spin–orbit coupling a gap in r²SCAN+rVV10 is usually too narrow, so it needn't be nearer the real one than the gap without."], "caution": "The crystal's structure or ground state is in some doubt; see the notes after the results.", "values": {"r²SCAN_gap_without_the_coupling_eV": 0.77, "r²SCAN_gap_with_the_coupling_eV": 0.56, "valence_top_at": "Γ", "conduction_bottom_at": "zone-boundary point k = (0, 1, 0)", "valence_spin_splitting_meV": 0, "valence_spin_splitting_coefficient_α_eV_Å": 0, "conduction_spin_splitting_meV": 0, "conduction_spin_splitting_coefficient_α_eV_Å": 0}, "structure": {"cell": {"a": 4.398, "b": 14.395, "c": 15.114}, "sites": [["Sr", "4c", 0, 0.1129, 0.25], ["Y", "8f", 0, 0.3653, 0.0678], ["Te", "4a", 0, 0, 0], ["Te", "4c", 0, 0.4463, 0.25], ["Te", "8f", 0, 0.2728, 0.6168]], "relaxed_in": "r²SCAN+rVV10", "starting_structure": "a calculated one from the Alexandria database"}, "ground_state": {"method": "r²SCAN+rVV10", "program": "dft", "energy_above_hull_meV_per_atom": 13, "magnetic_order": "none"}, "notes_on_the_results": {"notes": ["Without the coupling, the valence edge at Γ has three levels within 181 meV. With it, the second pair of levels there lies 101 meV lower than the first, and the third 554 meV lower. The closest fit to one threefold level has a split-off energy of 487 meV. That doesn't count as a value, since without the coupling another level lies 430 meV lower, and the coupling here may be strong enough to mingle the two.", "Without the coupling, the conduction edge isn't a threefold level that lies clear of the other bands, so it gets no split-off energy.", "The remaining notes are on the crystal's structure and ground state.", "The crystal lies 13 meV per atom above another structure of this formula, one built by analogy with a form of BaY₂Te₄, in space group Pnma."]}, "run_times": {"this_property": ["r²SCAN single point, 2 runs (14 atoms): 15 s (24 k-points) and 25 s (80 k-points) on 4 vCPUs (Intel Xeon).", "r²SCAN single point with band energies (14 atoms, 48 k-points, bands at 70 k-points): 13 s on 16 vCPUs (Intel Xeon).", "r²SCAN single point with band energies, 3 runs (14 atoms, 48 k-points): from 18 s (bands at 12 k-points) to 24 s (bands at 15 k-points) on 4 vCPUs (Intel Xeon), summing to 62 s.", "r²SCAN+SOC single point with band energies (14 atoms, 40 k-points, with a search for the band edges over many further k-points): 33 s on 16 vCPUs (Intel Xeon).", "Together these used 19 vCPU-minutes."]}}